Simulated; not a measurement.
{"formula": "Hf3O3N2", "space_group": "Cmcm", "property": "elastic stiffness", "method": {"name": "r²SCAN, from the stresses under strains of about 1% with the atoms relaxed, at 0 K", "program": "dft", "known_error": "In our tests of r²SCAN on semiconductors and insulators without moments, the bulk modulus was typically 6% from the measured one (167 crystals), and the shear modulus 4%, mostly too high (57)."}, "notes": ["The constants are the independent ones, in Voigt's notation, with x along a and y in the plane of a and b.", "The first three moduli are a polycrystal's, as Hill's means of Reuss's and Voigt's bounds, and they give the sound speeds and the Debye temperature. The hydrostatic bulk modulus is a single crystal's, in the limit of zero pressure. The minimum conductivity is Cahill's estimate of what vibrations alone would carry in the same solid fully disordered, at high temperature, and isn't the crystal's.", "An elastically stable crystal can still have unstable vibrations.", "The values leave out spin–orbit coupling.", "The remaining notes are on the crystal's structure and ground state.", "The gap in r²SCAN is typically 20 to 30% too narrow, by our tests."], "caution": "The crystal's structure or ground state is in some doubt; see the notes after the results.", "values": {"bulk_modulus_GPa": 194, "shear_modulus_GPa": 83.0, "young_modulus_GPa": 218, "poisson_ratio": 0.31, "elastically_stable": true, "elastic_constants_GPa": {"C11": 340, "C12": 151, "C13": 133, "C22": 332, "C23": 91.8, "C33": 331, "C44": 83.5, "C55": 116, "C66": 39.8}, "density_g_per_cm3": 9.1, "hydrostatic_bulk_modulus_GPa": 194, "bulk_modulus_bounds_GPa": [194, 195], "shear_modulus_bounds_GPa": [76.4, 89.7], "universal_anisotropy_index": 0.88, "bulk_over_shear_modulus": 2.34, "young_moduli_along_x_y_z_GPa": [244, 261, 275], "linear_compressibilities_along_x_y_z_per_TPa": [1.35, 1.86, 1.96], "longitudinal_sound_speed_km_per_s": 5.79, "transverse_sound_speed_km_per_s": 3.02, "mean_sound_speed_km_per_s": 3.38, "debye_temperature_K": 418, "minimum_lattice_thermal_conductivity_W_per_m_K": 1.1}, "structure": {"cell": {"a": 4.031, "b": 10.51, "c": 10.535}, "sites": [["Hf", "4c", 0, 0.1918, 0.25], ["Hf", "8f", 0, 0.1438, 0.5571], ["O", "4c", 0, 0.7519, 0.25], ["O", "8f", 0, 0.0436, 0.116], ["N", "8f", 0, 0.3008, 0.0789]], "relaxed_in": "r²SCAN", "starting_structure": "a calculated one from the Materials Project"}, "ground_state": {"method": "r²SCAN", "program": "dft", "energy_above_hull_meV_per_atom": 25, "magnetic_order": "none"}, "notes_on_the_results": {"notes": ["The remaining notes are on the crystal's structure and ground state.", "The crystal lies 25 meV per atom above another structure of this formula, one from our own calculations in space group Cmc2_1."]}, "run_times": {"this_property": ["r²SCAN relaxation in a fixed cell for the elastic constants, 4 runs (16 atoms, 80 k-points): from 22 s (5 steps) to 48 s (6 steps) on 16 vCPUs, summing to 2.1 min.", "r²SCAN relaxation in a fixed cell for the elastic constants, 3 runs (16 atoms, 80 k-points): from 25 s (5 steps) to 66 s (6 steps) on 4 vCPUs, summing to 1.9 min.", "Together these used 41 vCPU-minutes."]}}